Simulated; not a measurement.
{"formula": "Gd(OH)2Cl", "space_group": "P2_1/m", "property": "relaxed structure and formation energy", "method": {"name": "r²SCAN", "program": "dft", "known_error": "On oxides and halides in our tests, it missed measured formation enthalpies by 0.07 eV per atom and volumes by 1% on average. Its competing phases and elements may have used any of our builds. Put on one zero, their energies agreed within 0.13 meV per atom in nine of ten, but about one magnetic run in fifty ended in another state."}, "notes": ["A learned potential took the relaxation's first steps, and DFT finished it. No distortion of lower symmetry was looked for, except any that an order of spins or orbitals brings, so the crystal may be unstable against one.", "The hull is built from a list of measured and predicted phases of these elements, in the same method. Most of those were relaxed by a learned potential and then loosely by DFT, which in a few left the potential's cell as it was.", "The formation energy leaves out zero-point energy, which matters with so much hydrogen.", "A label such as O1 counts that element's sites, in the structure's order.", "Its gap is called direct or indirect in the zone of the magnetic cell, which is twice as large as the crystal's primitive cell and folds its bands.", "The gap in r²SCAN is typically 20 to 30% too narrow, by our tests.", "r²SCAN can choose the wrong magnetic order, or give one to a crystal that really has none."], "values": {"formation_energy_eV_per_atom": -2.268, "energy_above_hull_meV_per_atom": 0, "cohesive_energy_eV_per_atom": 4.88, "band_gap_eV": 4.65, "gap_is_direct": false, "least_direct_gap_eV": 4.67, "density_g_per_cm3": 5.19, "volume_Å3_per_atom": 12.08, "magnetic_order": "antiferromagnetic", "kind_of_order_is_decided_in_this_method": true, "net_moment_μB_per_formula_unit": 0.0, "dimensions_of_bonding": 3, "is_polar": false, "nearest_neighbours_Å": {"O–H": 0.97, "Gd–O": 2.36, "H–Cl": 2.48}, "neighbours": {"Gd": "6 O (1 at 2.36, 3 at 2.40 and 2 at 2.43 Å) and 3 Cl (2 at 2.92 and 1 at 3.26 Å)", "O1": "1 H at 0.97 Å and 3 Gd (1 at 2.36 and 2 at 2.43 Å)", "O2": "1 H at 0.97 Å and 3 Gd at 2.40 Å", "H1": "1 O at 0.97 Å, facing 2 Cl at 2.48 Å (O–H···Cl 125°)", "H2": "1 O at 0.97 Å, facing 1 Cl at 2.67 Å (O–H···Cl 169°)", "Cl": "2 H at 2.48 Å (bonded to other atoms) and 3 Gd (2 at 2.92 and 1 at 3.26 Å)"}, "shortest_distances_of_other_pairs_Å": {"Gd–Gd": 3.75}, "lowest_mixture_of_other_formulas": [{"formula": "GdCl3·6H2O", "space_group": "P2/c", "share_of_atoms": 0.407, "formation_energy_eV_per_atom": -1.371, "structure_is_from": "the Materials Project"}, {"formula": "GdOCl", "space_group": "P4/nmm", "share_of_atoms": 0.333, "formation_energy_eV_per_atom": -3.379, "structure_is_from": "the Materials Project"}, {"formula": "Gd(OH)3", "space_group": "P6_3/m", "share_of_atoms": 0.259, "formation_energy_eV_per_atom": -2.065, "structure_is_from": "the Materials Project"}], "energy_above_that_mixture_meV_per_atom": -48}, "measured": ["Measured at an unlisted temperature: a = 6.180 Å, b = 3.757 Å, c = 6.734 Å and β = 111.08° (Wang et al., Journal of Materials Chemistry C, 2016; COD 7234885). The relaxed volume is 0.7% smaller. In the measured cell, the relaxed fractional coordinates put every atom within 0.10 Å of its measured place.", "Measured: volume 12.16 Å³/atom (293 K, diffraction).", "Measured: volume 12.00 Å³/atom (141 K, diffraction)."], "structure": {"cell": {"a": 6.163, "b": 3.747, "c": 6.72, "beta": 110.95}, "sites": [["Gd", "2e", 0.1983, 0.25, 0.3741], ["O", "2e", 0.0652, 0.25, 0.6629], ["O", "2e", 0.6016, 0.25, 0.4158], ["H", "2e", 0.181, 0.25, 0.805], ["H", "2e", 0.6164, 0.25, 0.2775], ["Cl", "2e", 0.7435, 0.25, 0.9369]], "relaxed_in": "r²SCAN", "before_relaxation": {"source": "a measured one from the Crystallography Open Database", "space_group": "P2_1/m", "cell": {"a": 6.18, "b": 3.757, "c": 6.734, "beta": 111.08}, "sites": [["Gd", "2e", 0.1981, 0.25, 0.3742], ["O", "2e", 0.0661, 0.25, 0.6631], ["O", "2e", 0.5975, 0.25, 0.4151], ["H", "2e", 0.1942, 0.25, 0.801], ["H", "2e", 0.6141, 0.25, 0.2757], ["Cl", "2e", 0.7433, 0.25, 0.936]]}}, "notes_on_the_results": {"notes": ["The lowest orders that were compared lie within 1 meV per magnetic atom of each other, so in this method the crystal would order only below about 10 K, if at all, unless other pairs of spins couple more strongly.", "Through its 6 O and 3 Cl, Gd shares faces with 2 Gd, and edges with 6 Gd.", "The formation energy is relative to ferromagnetic hcp Gd, O₂ molecules, H₂ molecules and Cl₂ molecules.", "Another structure of this formula, one built by analogy with a form of SmO₂H₂Cl, in space group Pnma, lies 1 meV per atom above the crystal, which counts as a tie, and its volume is about 2% larger.", "The relaxed crystal is itself among the listed phases, one from the Materials Project, and the Materials Project or the COD lists a sample in its space group."]}, "run_times": {"relaxation_and_ground_state": ["r²SCAN single point, 14 runs (spin-polarised): from 5 s (12 atoms, 60 k-points, light settings) to 15 s (24 atoms, 36 k-points, light settings) on 4 vCPUs (AMD EPYC), summing to 2.4 min.", "r²SCAN single point, 7 runs (spin-polarised): from 6 s (24 atoms, 36 k-points, light settings) to 16 s (24 atoms, 135 k-points) on 16 vCPUs (AMD EPYC), summing to 67 s.", "r²SCAN relaxation (12 atoms, 60 k-points, spin-polarised, 9 steps): 12 s on 16 vCPUs (AMD EPYC).", "r²SCAN single point with band energies, 2 runs (24 atoms, 135 k-points, spin-polarised): 22 s (bands at 58 k-points) and 28 s (bands at 159 k-points) on 16 vCPUs (AMD EPYC).", "Together these used 44 vCPU-minutes."]}}